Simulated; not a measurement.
{"formula": "PdF2", "space_group": "P4_2/mnm", "property": "band gap", "method": {"name": "HSE06, without phonons or spin–orbit coupling", "program": "dft", "known_error": "In our one test on a magnet of a 4d or 5d metal HSE06's gap was about 2 eV wider than the measured one, and in 44 magnetic insulators of 3d metals it missed by 0.7 eV on average."}, "notes": ["Excitations within a partly filled d shell can absorb light far below this gap.", "The remaining notes are on the crystal's structure and ground state.", "r²SCAN can choose the wrong magnetic order, or give one to a crystal that really has none."], "structure": {"cell": {"a": 5.018, "c": 3.347}, "sites": [["Pd", "2a", 0, 0, 0], ["F", "4f", 0.3029, 0.3029, 0]], "relaxed_in": "r²SCAN", "starting_structure": "a measured one from the Crystallography Open Database"}, "values": {"band_gap_eV": 3.23, "gap_type": "direct", "valence_top_at": "M", "conduction_bottom_at": "M", "least_direct_gap_eV": 3.23}, "ground_state": {"method": "r²SCAN", "program": "dft", "energy_above_hull_meV_per_atom": 0, "band_gap_eV": 1.45, "magnetic_order": "antiferromagnetic"}, "notes_on_the_results": {"notes": ["The valence bands are as high at Γ, to within 0.01 eV."]}, "run_times": {"this_property": ["HSE06 single point with band energies (6 atoms, 108 k-points, bands at 3 k-points, spin-polarised): 28 s on 16 vCPUs (AMD EPYC)."]}}